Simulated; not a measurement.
{"formula": "CdZnSe2", "space_group": "P-4m2", "property": "surface energy and band edges", "of": {"face": "(0 0 1)", "termination": "half a plane of Cd, with Se at 1.63 Å beneath it as cut"}, "method": {"name": "r²SCAN+rVV10 on a slab, with HSE06 for the band edges that are marked so", "program": "dft", "known_error": "In our tests on ten faces, ionisation energies were on average 0.4 eV off in HSE06 and 0.8 in r²SCAN, and up to 1.1 and 1.7 too low (MgO), and seven faces' affinities 0.3 and 0.4 eV off on average, and up to 0.9 and 1.2; the surface energy is untested."}, "notes": ["The cut leaves half of one plane on each side, and a face that ends in a whole plane can have very different values.", "The cut breaks 11.8 Cd–Se (2.63 Å) bonds per nm², for the two new faces together.", "The slab is bare and stoichiometric. A learned potential (PET-OMat) chose its cut and starting positions, from which r²SCAN+rVV10 relaxed it, with its middle held. A reconstruction may have been missed.", "The remaining notes are on the crystal's structure and ground state.", "The gap in r²SCAN+rVV10 is typically 20 to 30% too narrow, by our tests."], "caution": "Some of these results are doubtful; see the notes after them.", "values": {"surface_energy_J_per_m2": 0.68, "ionisation_energy_eV": 5.46, "electron_affinity_eV": 4.16, "ionisation_energy_hse06_eV": 5.74, "electron_affinity_hse06_eV": 3.9, "gap_at_face_eV": 1.3, "tensile_surface_stress_averaged_over_directions_N_per_m": 0.1, "outer_atoms_move_out_from_slab_middle_A": {"Cd": -1.28}}, "structure": {"cell": {"a": 4.125, "c": 5.937}, "sites": [["Cd", "1a", 0, 0, 0], ["Zn", "1c", 0.5, 0.5, 0.5], ["Se", "2g", 0, 0.5, 0.2739]], "relaxed_in": "r²SCAN+rVV10", "starting_structure": "a calculated one from the Materials Project", "slab": {"atoms": 32, "thickness_A": 23.7, "surface_cell": {"a": 5.83, "b": 5.83, "gamma": 90.0}}}, "ground_state": {"method": "r²SCAN+rVV10", "program": "dft", "energy_above_hull_meV_per_atom": 14, "magnetic_order": "none"}, "notes_on_the_results": {"notes": ["Relaxing moves Cd atoms by up to 1.3 Å, so the values are of a face that has rearranged, and may no longer end as it was cut.", "Another cut of this face gives 0.61 J/m².", "The remaining notes are on the crystal's structure and ground state.", "Another structure of this formula, one built by analogy in space group I-42d, lies 10 meV per atom below the crystal."]}, "run_times": {"this_property": ["The learned potential PET-OMat, first guess at the structure, which DFT may not use (4 atoms): 8 s on 4 vCPUs (AMD EPYC).", "The learned potential PET-OMat, screening and relaxations of candidate slabs, 3 runs (at most 128 atoms): from 21 s (1 face) to 94 s (12 faces) on 16 vCPUs, summing to 2.5 min.", "r²SCAN+rVV10 relaxation in a fixed cell, 8 runs (cell with vacuum): from 50 s (16 atoms, 12 k-points, 3 steps) to 6.5 min (40 atoms, 6 k-points, 4 steps) on 16 vCPUs, summing to 19 min.", "r²SCAN+rVV10 single point, 6 runs (cell with vacuum): from 58 s (24 atoms, 20 k-points) to 2.1 min (40 atoms, 12 k-points) on 16 vCPUs (Intel Xeon), summing to 8.4 min.", "r²SCAN+rVV10 single point, 10 runs: from 14 s (4 atoms, 120 k-points) to 2.5 min (28 atoms, 6 k-points, cell with vacuum) on 4 vCPUs (Intel Xeon), summing to 12 min.", "r²SCAN+rVV10 single point with band energies, 4 runs (cell with vacuum): from 2.4 min (32 atoms, 16 k-points, bands at 17 k-points) to 9.0 min (40 atoms, 12 k-points, bands at 22 k-points) on 16 vCPUs, summing to 17 min.", "r²SCAN+rVV10 single point with band energies, 2 runs (4 atoms, bands at 1 k-point): 11 s (64 k-points) and 22 s (245 k-points) on 4 vCPUs (Intel Xeon).", "HSE06 single point, 5 runs: from 55 s (4 atoms, 245 k-points) to 19 min (28 atoms, 6 k-points, cell with vacuum) on 16 vCPUs, summing to 33 min.", "Together these used 22 vCPU-hours.", "These runs were for 4 cuts of its faces together."]}}